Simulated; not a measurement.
{"formula": "ErRu2Si2", "space_group": "I4/mmm", "property": "orbital make-up of the electronic states", "method": {"name": "r²SCAN, with Löwdin's projections of the states", "program": "our DFT code", "known_error": "In our tests on 61 crystals, our DFT code and VASP agreed within 0.05 eV on a centre and 1 point on a share nine times in ten, but another choice of orbitals often changes a share by 10 to 60% of itself, and typically moves a centre by 0.1 eV, or by 0.3 for an early metal's d and 0.7 for a metal's p."}, "notes": ["Our DFT code projects the states on free atoms' orbitals, made orthogonal by Löwdin's method, and our own script averages over energy, so counts and shares are approximate.", "A shell's centre is the mean energy of the middle 80% of its filled states, over all its element's atoms, and its marks are the means around their 10% and 90% points. Its count includes its share of the bonds, so a formally empty shell has one too.", "Energies are from the Fermi level, and states are counted down to −12 eV, or −17 for Er 5d and Si 3p. A shell may have gaps between its marks, so its centre is a mean and needn't be a level. Weight in a distant band can pull a mark far out, and the centre too.", "Densities of states are of both spins, and are converged to about 5%, except beside narrow peaks and in dips. Those at the Fermi level are averaged over about 0.1 eV, so beside a steep edge they take in its tail.", "The rest of the states lies in shells that aren't named, such as most elements' outer s, or in no orbital, as between the atoms. Most metals' empty p shells aren't projected on, so their neighbours' counts and shares take in part of that weight.", "The d shell of Er is wide enough to take in part of the neighbours' states, so its weight in the filled states and at the Fermi level can be too high.", "The remaining notes are on the crystal's structure and ground state.", "Er is calculated as trivalent, with its 4f electrons held in the core, so their moment and levels are left out. Its PAW file is pslibrary's, regenerated with an added f projector that was set by agreement with VASP."], "values": {"filled_shells": {"Er 5d": {"electrons_per_atom": 1.9, "centre_eV": -2.86, "lower_mark_eV": -7.7, "upper_mark_eV": -0.3}, "Ru 4d": {"electrons_per_atom": 7.6, "centre_eV": -2.51, "lower_mark_eV": -5.1, "upper_mark_eV": -0.8}, "Si 3p": {"electrons_per_atom": 2.8, "centre_eV": -3.63, "lower_mark_eV": -6.1, "upper_mark_eV": -1.2}}, "states_at_the_fermi_level_per_eV_per_atom": 0.42, "mean_states_per_eV_per_atom_in_ranges_from_the_fermi_level": {"−1.5 to 0 eV": 0.78, "−0.3 to 0 eV": 0.54, "0 to 0.3 eV": 0.38, "0 to 1.5 eV": 0.32}, "shares_at_the_fermi_level_percent": {"Ru 4d": 46, "Er 5d": 25, "Si 3p": 16, "the rest": 12}, "states_at_the_fermi_level_per_eV_per_atom_of_its_element": {"Er 5d": 0.53, "Ru 4d": 0.49, "Si 3p": 0.17}}, "structure": {"cell": {"a": 4.151, "c": 9.453}, "sites": [["Er", "2a", 0, 0, 0], ["Ru", "4d", 0, 0.5, 0.25], ["Si", "4e", 0, 0, 0.3683]], "relaxed_in": "r²SCAN", "starting_structure": "a calculated one from the Materials Project"}, "ground_state": {"method": "r²SCAN", "program": "our DFT code", "energy_above_hull_meV_per_atom": 0, "magnetic_order_without_4f_moments": "none"}, "notes_on_the_results": {"notes": ["Within 1.5 eV of the Fermi level the density of states, per eV and atom and averaged over about 0.1 eV, is highest (1.17) at the lower end of that range. Within 1.5 eV of the Fermi level it is lowest (0.27) at +0.85 eV."]}, "run_times": {"this_property": ["Our DFT code, r²SCAN single point with density of states (5 atoms, 9×9×9 k-mesh, 17×17×17 k-mesh for the density of states): 28 s on 4 vCPUs (AMD EPYC)."]}}